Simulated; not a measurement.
{"formula": "Sr4GeP4", "space_group": "P-43n", "property": "large polarons", "method": {"name": "r²SCAN+rVV10, by Fröhlich's model and Feynman's solution of it, from the band masses, the Born charges and the vibrations at Γ, with the response to a field in r²SCAN", "program": "dft", "known_error": "In our tests on six simple semiconductors and halides, the electrons' coupling lay within 20% of the value that follows from measurements in five (listed by Devreese, arXiv:cond-mat/0004497) and was half of it in CuCl (whose measured phonon we took from memory), and holes, edges of d or f bands and compounds of Pb, Bi or Po weren't tested."}, "notes": ["Masses are in electron masses, at the polar phonons' energy from each band edge, and α is the Fröhlich coupling. The model leaves out short-range forces, which can trap a carrier whatever its α.", "The remaining notes are on the crystal's structure and ground state.", "The gap in r²SCAN+rVV10 is typically 20 to 30% too narrow, by our tests."], "caution": "Some of these results are doubtful; see the notes after them.", "structure": {"cell": {"a": 12.484}, "sites": [["Sr", "8e", 0.145, 0.145, 0.145], ["Sr", "24i", 0.096, 0.3553, 0.8674], ["Ge", "2a", 0, 0, 0], ["Ge", "6c", 0.25, 0.5, 0], ["P", "8e", 0.3915, 0.3915, 0.3915], ["P", "24i", 0.1067, 0.3524, 0.6173]], "relaxed_in": "r²SCAN+rVV10", "starting_structure": "a calculated one from the Materials Project"}, "values": {"electron_frohlich_coupling": 1.42, "electron_polaron_binding_meV": 48, "electron_polaron_mass_m_e": 1.4, "hole_frohlich_coupling": 1.28, "hole_polaron_binding_meV": 43, "hole_polaron_mass_m_e": 1.4, "mean_longitudinal_polar_phonon_meV": 33}, "ground_state": {"method": "r²SCAN+rVV10", "program": "dft", "energy_above_hull_meV_per_atom": 0, "magnetic_order": "none"}, "notes_on_the_results": {"notes": ["ε∞ is 7.53 and ε₀ is 15.2, and 1/ε∞ − 1/ε₀, as a mean over directions, is 0.0668. The longitudinal polar modes that screen most lie between 24 and 44 meV.", "Electrons, at Γ: the conductivity mass is 1.1, and α uses ⟨√m⟩² = 1.1, over 2 bands. Summed over the polar modes, α is 1.42, and with a mean phonon of 33 meV the length √(ħ/2mω) is 10.4 Å. The polaron is bound by 47.5 meV, and its mass is 1.4. By direction and band, the masses run from about 0.59 to 2.3 or more, so one mass stands for them only roughly.", "Holes, at Γ: the conductivity mass is 1.1, and α uses ⟨√m⟩² = 0.88, over 3 bands. Summed over the polar modes, α is 1.28, and with a mean phonon of 33 meV the length √(ħ/2mω) is 11.5 Å. The polaron is bound by 43.0 meV, and its mass is 1.4. By direction and band, the masses run from about 0.19 to 2.0 or more, so one mass stands for them only roughly.", "With so narrow a calculated gap, ε∞ and a light band's mass can be far off, and the polarons' values with them."]}, "run_times": {"this_property": ["r²SCAN+rVV10 finite-difference Γ-point phonons with their ground state (72 atoms, 3×3×3 k-mesh): 33 min on 16 vCPUs (Intel Xeon).", "r²SCAN DFPT permittivity and Born charges with their ground state (72 atoms, 3×3×3 k-mesh, further k-points of its own for the field's response): 8 s on one H100 GPU.", "r²SCAN+rVV10 single point with band energies (72 atoms, 2×2×2 k-mesh, bands at 49 k-points): 5.2 min on 16 vCPUs (Intel Xeon).", "Together these used 10 vCPU-hours and 8 s of an H100."]}}